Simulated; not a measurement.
{"formula": "NbFeRhPt", "space_group": "Pmmm", "property": "optical response and colour of a metal", "method": {"name": "r²SCAN", "program": "dft", "known_error": "In our tests on 21 metals, its reflectance near 633 nm missed the measured one by 4 percentage points in the median, but by 19 to 28 in copper, TiN and AuAl₂, and in an earlier test by 38 in VN."}, "notes": ["The spectrum is that of independent particles, without local fields or spin–orbit coupling. The free electrons' damping isn't calculated, but taken as 0.1 eV. The transitions between bands are smeared by 0.1 eV, and their lifetimes, which would smooth peaks and dips, are left out.", "A reflectance is a flat surface's at normal incidence, and the colour is that of its mirror reflection in daylight. They and ε are means over polarisations. The film is free-standing and has that mean ε, and the sunlight is AM1.5G. The sphere is far smaller than the wavelength, and a value for a range is a mean over photon energy.", "These are the figures of the magnetic order that is given, and can change much with that order. The plasma energy and colour can be far off if the moments are false.", "The lowest plasmon is taken as the first energy at which ε₁ rises through zero with an ε₂ under 2, or under 5 if that zero is sharp. The strongest peak of energy loss can lie far higher. Over 8 eV ε₁ often grazes zero, so the plasmon can be many eV wide, and another zero could have counted. Its energy hasn't been tested against measurement.", "The remaining notes are on the crystal's structure and ground state.", "r²SCAN puts the magnetic metals Cr, Fe and Co too low in energy beside many of their compounds, so one that has been made can seem unstable, most of all where that element is among its competing phases.", "r²SCAN can give a metal moments that are too large, or that the real one lacks, and can choose the wrong order."], "structure": {"cell": {"a": 3.825, "b": 3.836, "c": 3.955}, "sites": [["Nb", "1a", 0, 0, 0], ["Fe", "1d", 0.5, 0, 0.5], ["Rh", "1f", 0.5, 0.5, 0], ["Pt", "1g", 0, 0.5, 0.5]], "relaxed_in": "r²SCAN", "starting_structure": "a calculated one from the Alexandria database"}, "values": {"unscreened_plasma_energy_of_free_electrons_eV": 4.42, "least_unscreened_plasma_energy_over_polarisations_eV": 4.3, "polarisation_of_plasmon_and_onset": "none, as they are those of the mean ε", "lowest_plasmon_eV": 12.57, "interband_onset_eV": null, "reflectance_percent": {"450 nm": 63, "550 nm": 65, "633 nm": 65, "650 nm": 64}, "permittivity_at_633_nm": {"ε1": 12, "ε2": 49}, "interband_ε2": {"0.5 eV": 19, "0.75 eV": 21, "1 eV": 20, "1.25 eV": 27, "1.5 eV": 36, "2 eV": 48, "3 eV": 28, "5 eV": 8.5}, "colour_CIELAB": {"L*": 84, "a*": -1, "b*": 2, "C*": 2}, "sunlight_absorbed_by_an_opaque_piece_percent": 39, "daylight_through_a_10_nm_film_percent": 9, "width_of_hyperbolic_range_eV": 0.0, "absorption_of_a_small_sphere_in_water_um2_per_um3": {"400 to 700 nm": 7.4, "700 to 1350 nm": 2.2}, "mean_interband_ε2_from_800_to_2500_nm": 25}, "ground_state": {"method": "r²SCAN", "program": "dft", "energy_above_hull_meV_per_atom": 27, "magnetic_order": "ferrimagnetic"}, "notes_on_the_results": {"notes": ["The free electrons' plasma energy is 4.42 eV (4.4 along a, 4.3 along b and 4.5 along c). The mean ε₁ first rises through zero at 0.69 eV, but with an ε₂ of 29 that is too damped to count as a plasmon. The lowest zero that is sharp, or has little loss, is the plasmon at 12.57 eV.", "Up to 8 eV, the mean ε₂ of the transitions between bands has a local peak of 49 at 1.9 eV. It is already over 1 at 0.3 eV, the lowest energy that is looked at, so no onset is given. A clear window, in which it stays under 1 just above the plasmon, is looked for only where the plasmon lies under 5 eV.", "At 633 nm, depending on the polarisation, it reflects 65% along a, 62% along b and 67% along c, a contrast of 5 points.", "The absorption of a small sphere of it in water has no strong, clear peak between 0.5 and 5 eV, but rises to 56 μm² per μm³ by 5 eV. The sphere's plasmon needs ε₁ near −3.5 and a small ε₂.", "From 2.02 eV to 2.59 eV, ε₁ is negative for one polarisation and positive for another. But to count as hyperbolic it has to be larger in size than ε₂ in both, and no such range is 0.05 eV wide. Within that stretch it comes nearest at 2.26 eV, where ε is 5.9 + 41i along a, 3.9 + 49i along b and −5.2 + 37i along c."]}, "run_times": {"this_property": ["r²SCAN single point with independent-particle optics (4 atoms, 3,456 k-points, 73 bands, k·p interpolation between the k-points, spin-polarised): 78 s on 16 vCPUs (AMD EPYC)."]}}